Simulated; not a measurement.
{"formula": "VAuGa", "space_group": "P4/nmm", "property": "altermagnetism and spin splitting", "method": {"name": "r²SCAN", "program": "dft", "known_error": "Its classing of a given order agreed with a second analysis for all 137 antiferromagnets in our tests, so it is as sure as the calculated order and structure."}, "notes": ["In the calculated order, spins are opposed in all of the V–V pairs at 2.57 Å and in none at 3.21 Å. The real crystal's pattern can be another.", "The values leave out spin–orbit coupling."], "caution": "The crystal's structure or ground state is in some doubt; see the notes after the results.", "values": {"is_altermagnet": false, "largest_spin_moment_within_a_sphere_μB": 1.36}, "structure": {"origin_choice": 2, "cell": {"a": 3.209, "c": 9.017}, "sites": [["V", "2c", 0.25, 0.25, 0.0664], ["Au", "2c", 0.25, 0.25, 0.3876], ["Ga", "2c", 0.25, 0.25, 0.7721]], "relaxed_in": "r²SCAN", "starting_structure": "a calculated one from the Alexandria database"}, "ground_state": {"method": "r²SCAN", "program": "dft", "energy_above_hull_meV_per_atom": 40, "magnetic_order": "antiferromagnetic"}, "notes_on_the_results": {"notes": ["It isn't an altermagnet, since an inversion takes one spin's atoms to the other's, which makes the two spins' bands the same at every k-point. None of the orders that were searched is one.", "The remaining notes are on the crystal's structure and ground state.", "Only some starts reach its moments, and DFT often gives such a metal moments that the real one lacks, so this one's may not be real.", "Against the structure on which the magnetic orders were first compared, the lowest one's relaxation strains the crystal by up to 1.2%."]}}